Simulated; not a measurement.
{"formula": "ZnN4H8Te", "space_group": "P2_1", "property": "relaxed structure and formation energy", "method": {"name": "r²SCAN+rVV10", "program": "dft", "known_error": "On molecular and organic crystals with hydrogen in our tests, none with a Hubbard U, it put 14 formation energies 0.1 eV per atom below their measured enthalpies, and made volumes 5% too small, on average. Its competing phases and elements may have used any of our builds. Put on one zero, their energies agreed within 0.13 meV per atom in nine of ten, but about one magnetic run in fifty ended in another state."}, "notes": ["The values with spin–orbit coupling rest on a further run, with no atom moved. All the others leave it out.", "The hull is built from a list of measured and predicted phases of these elements, in the same method. Most of those were relaxed by a learned potential and then loosely by DFT, which in a few left the potential's cell as it was.", "The formation energy leaves out zero-point energy, which matters with so much hydrogen, and in our tests those of compounds rich in N–H bonds lay 0.06 to 0.19 eV per atom below their measured enthalpies.", "A label such as Zn1 counts that element's sites, in the structure's order.", "The gap in r²SCAN+rVV10 is typically 20 to 30% too narrow, by our tests."], "caution": "Some of these results are doubtful; see the notes after them.", "values": {"formation_energy_eV_per_atom": -0.201, "energy_above_hull_meV_per_atom": 157, "cohesive_energy_eV_per_atom": 3.21, "band_gap_eV": 3.46, "gap_is_direct": false, "least_direct_gap_eV": 3.49, "density_g_per_cm3": 2.95, "volume_Å3_per_atom": 10.33, "magnetic_order": "none", "formation_energy_with_spin_orbit_eV_per_atom": -0.2, "band_gap_with_spin_orbit_eV": 3.4, "least_direct_gap_with_spin_orbit_eV": 3.44, "dimensions_of_bonding": 1, "is_polar": true, "nearest_neighbours_Å": {"N–H": 1.02, "Zn–N": 2.07, "Zn–Te": 2.57}, "neighbours": {"Zn1 and Zn2": "2 N at 2.07 to 2.09 Å (94 to 100° apart) and 2 Te at 2.57 to 2.61 Å [ZnN₂Te₂ tetrahedron, angles 94 to 128°]", "N1, N4, N6 and N8": "2 H at 1.02 to 1.03 Å (106 to 108° apart) and 1 N at 1.44 to 1.45 Å", "N2, N3, N5 and N7": "2 H at 1.02 to 1.04 Å (106 to 109° apart), 1 N at 1.44 to 1.45 Å and 1 Zn at 2.07 to 2.09 Å (N–N–Zn 111 to 118°)", "H1, H2 and H7": "1 N at 1.03 to 1.04 Å, facing 1 N at 1.92 to 1.97 Å (N–H···N 164 to 174°)", "H3, H5, H8, H9, H10, H12 and H13": "1 N at 1.02 to 1.03 Å", "H4 and H14": "1 N at 1.02 to 1.03 Å, facing 1 N at 2.86 to 2.89 Å (N–H···N 119 to 134°, beyond van der Waals contact)", "H6": "1 N at 1.03 Å, facing 1 N at 2.21 Å (N–H···N 159°)", "H11": "1 N at 1.02 Å, facing 1 N at 2.68 Å (N–H···N 114°)", "H15 and H16": "1 N at 1.02 Å, facing 1 N at 3.06 to 3.07 Å (N–H···N 112 to 117°, beyond van der Waals contact)", "Te1 and Te2": "2 Zn at 2.57 to 2.61 Å (98 to 105° apart)"}, "shortest_distances_of_other_pairs_Å": {"Zn–Zn": 3.9}, "lowest_mixture_of_other_formulas": [{"formula": "NH3", "space_group": "P2_13", "share_of_atoms": 0.762, "formation_energy_eV_per_atom": -0.365, "structure_is_from": "the Materials Project"}, {"formula": "ZnTe", "space_group": "F-43m", "share_of_atoms": 0.143, "formation_energy_eV_per_atom": -0.534, "structure_is_from": "the Materials Project"}, {"formula": "N2", "space_group": "P4_2/mnm", "share_of_atoms": 0.095, "formation_energy_eV_per_atom": -0.047, "structure_is_from": "the Materials Project"}], "energy_above_that_mixture_meV_per_atom": 157}, "measured": ["Measured at 293 K: a = 7.216 Å, b = 11.544 Å, c = 7.391 Å and β = 101.30° (Mitzi, Inorganic Chemistry, 2005; COD 4309676). The relaxed volume is 4.2% smaller. In the measured cell, the relaxed fractional coordinates put every atom but H within 0.06 Å of its measured place, and every H within 0.40 Å. A measured place of H is often rough, above all where it was found with X-rays, which hardly see H and put it too near the atom that it is bonded to.", "Measured: volume 10.78 Å³/atom (293 K, diffraction)."], "structure": {"cell": {"a": 7.144, "b": 11.327, "c": 7.298, "beta": 101.58}, "sites": [["Zn", "2a", 0.063, 0, 0.1004], ["Zn", "2a", 0.4079, 0.4274, 0.6722], ["N", "2a", 0.1104, 0.5709, 0.4259], ["N", "2a", 0.1547, 0.1731, 0.075], ["N", "2a", 0.1618, 0.9413, 0.8679], ["N", "2a", 0.1688, 0.815, 0.8536], ["N", "2a", 0.2438, 0.2834, 0.5627], ["N", "2a", 0.2878, 0.1816, 0.6839], ["N", "2a", 0.3134, 0.5519, 0.4639], ["N", "2a", 0.3301, 0.211, 0.1972], ["H", "2a", 0.0481, 0.2274, 0.1036], ["H", "2a", 0.0691, 0.9731, 0.7516], ["H", "2a", 0.0694, 0.5701, 0.5521], ["H", "2a", 0.0853, 0.6541, 0.3714], ["H", "2a", 0.1022, 0.3022, 0.5527], ["H", "2a", 0.1652, 0.1873, 0.9382], ["H", "2a", 0.268, 0.2628, 0.431], ["H", "2a", 0.2369, 0.7935, 0.7478], ["H", "2a", 0.2503, 0.7845, 0.9755], ["H", "2a", 0.2774, 0.1073, 0.6023], ["H", "2a", 0.294, 0.9767, 0.8685], ["H", "2a", 0.3474, 0.5243, 0.3408], ["H", "2a", 0.3677, 0.2902, 0.146], ["H", "2a", 0.3835, 0.6304, 0.4963], ["H", "2a", 0.4281, 0.1883, 0.7482], ["H", "2a", 0.433, 0.1518, 0.1796], ["Te", "2a", 0.2525, 0.8809, 0.3772], ["Te", "2a", 0.3103, 0.5063, 0.9701]], "relaxed_in": "r²SCAN+rVV10", "before_relaxation": {"source": "a measured one from the Crystallography Open Database", "space_group": "P2_1", "cell": {"a": 7.216, "b": 11.544, "c": 7.391, "beta": 101.3}, "sites": [["Zn", "2a", 0.0612, 0, 0.0969], ["Zn", "2a", 0.4086, 0.432, 0.6755], ["N", "2a", 0.1119, 0.5754, 0.4309], ["N", "2a", 0.149, 0.1731, 0.073], ["N", "2a", 0.1636, 0.9436, 0.8653], ["N", "2a", 0.172, 0.8191, 0.8502], ["N", "2a", 0.2436, 0.2903, 0.5666], ["N", "2a", 0.2888, 0.1869, 0.681], ["N", "2a", 0.3119, 0.5535, 0.4664], ["N", "2a", 0.3239, 0.2116, 0.1939], ["H", "2a", 0.055, 0.2174, 0.109], ["H", "2a", 0.066, 0.9634, 0.766], ["H", "2a", 0.086, 0.5794, 0.542], ["H", "2a", 0.089, 0.6494, 0.369], ["H", "2a", 0.121, 0.3084, 0.554], ["H", "2a", 0.157, 0.2014, 0.967], ["H", "2a", 0.237, 0.2884, 0.452], ["H", "2a", 0.247, 0.7974, 0.779], ["H", "2a", 0.266, 0.7954, 0.958], ["H", "2a", 0.273, 0.1134, 0.606], ["H", "2a", 0.281, 0.9784, 0.865], ["H", "2a", 0.309, 0.5304, 0.34], ["H", "2a", 0.358, 0.2724, 0.133], ["H", "2a", 0.378, 0.6264, 0.48], ["H", "2a", 0.389, 0.1964, 0.728], ["H", "2a", 0.393, 0.1544, 0.185], ["Te", "2a", 0.2536, 0.8857, 0.3711], ["Te", "2a", 0.3088, 0.5078, 0.9705]]}}, "notes_on_the_results": {"notes": ["DFT reaches this structure both by itself and after a learned potential has taken the relaxation's first steps. No distortion of lower symmetry was looked for, except any that an order of spins or orbitals brings, so the crystal may be unstable against one.", "Through its 2 N and 2 Te, each Zn shares corners with 2 Zn (Zn–Te–Zn 98 to 105°).", "The strongest bonds, judged by their lengths, form chains, and the shortest contact between those is N–H at 1.92 Å. Between atoms other than H it is N–N at 2.95 Å.", "The formation energy is relative to hcp Zn, N₂ molecules, H₂ molecules and trigonal Te.", "Learned potentials relaxed some other structures of this formula and put them higher, and DFT didn't calculate them, so one may still be lower. The nearest is in space group Pc, and is estimated to lie about 10 meV per atom higher.", "The relaxed crystal is itself among the listed phases, one from the Materials Project, and the Materials Project or the COD lists a sample in its space group.", "No moments survive from a start with parallel spins.", "The band gap is indirect, from a point near k = (0.12, 0, 0.13) to Γ. At their nearest, the two edges' k-points lie 0.17 Å⁻¹ apart. The least direct gap lies at Γ. Here k is in the reciprocal axes of the conventional cell."]}, "run_times": {"relaxation_and_ground_state": ["The learned potential PET-MAD, first guess at the structure, which DFT may not use (56 atoms): 35 s on 4 vCPUs (Intel Xeon).", "r²SCAN+rVV10 single point, 3 runs (56 atoms): from 10 s (12 k-points) to 26 s (20 k-points, spin-polarised) on 16 vCPUs (AMD EPYC), summing to 62 s.", "r²SCAN+rVV10 relaxation, 3 runs (56 atoms): from 26 s (12 k-points, 8 steps) to 44 s (20 k-points, 9 steps) on 16 vCPUs (AMD EPYC), summing to 1.7 min.", "r²SCAN+rVV10 single point with band energies, 2 runs (56 atoms, 20 k-points): 19 s (bands at 15 k-points) and 35 s (bands at 61 k-points) on 16 vCPUs (AMD EPYC).", "r²SCAN+rVV10+SOC single point with band energies (56 atoms, 12 k-points, bands at 15 k-points): 49 s on 16 vCPUs (AMD EPYC).", "Together these used 74 vCPU-minutes."]}}